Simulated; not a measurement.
{"formula": "Sr3GeO5", "space_group": "I4cm", "property": "second-order optical susceptibility", "method": {"name": "r²SCAN perturbation theory to third order, for the electrons at low frequency with the ions held", "program": "The DFT code, with our own scripts for the figures over directions", "known_error": "In our tests on 17 crystals with gaps over 1.5 eV in r²SCAN, a main entry was typically 15% from the one measured with infrared light and at worst 3 times it, in NaNO₂, and small entries were far rougher."}, "notes": ["The response has local fields but no excitons, and keeps r²SCAN's own gap, which is about 3.5 eV on its k-mesh, though a mesh can miss the band edges.", "d is half of χ⁽²⁾, in Voigt's notation with x, y and z along a, b and c. Symmetry, and Kleinman's at low frequency, gives the entries that aren't listed, and all change sign in the inverted crystal.", "A powder's d is Kurtz and Perry's root mean square over orientations, which ignores phase matching. The largest d is a size, without its sign.", "Miller's ratio is the powder's d over the cube of the mean linear susceptibility.", "The remaining notes are on the crystal's structure and ground state.", "The gap in r²SCAN is typically 20 to 30% too narrow, by our tests."], "caution": "The crystal's structure or ground state is in some doubt; see the notes after the results.", "structure": {"cell": {"a": 6.878, "c": 11.27}, "sites": [["Sr", "4a", 0, 0, 0], ["Sr", "8c", 0.1804, 0.6804, 0.2411], ["Ge", "4b", 0.5, 0, 0.4899], ["O", "4a", 0, 0, 0.2303], ["O", "8c", 0.1406, 0.6406, 0.5869], ["O", "8c", 0.1407, 0.6407, 0.8928]], "relaxed_in": "r²SCAN", "starting_structure": "a calculated one from the Materials Project"}, "values": {"powder_d_pm_per_V": 0.49, "largest_d_with_pump_and_harmonic_polarised_alike_pm_per_V": 0.95, "light_polarised_for_that_d": "along c", "d_pm_per_V": {"d33": 0.95, "d31": -0.43}, "refractive_indices_for_light_polarised": {"across c": 1.842, "along c": 1.859}, "miller_ratio_pm_per_V": 0.035}, "ground_state": {"method": "r²SCAN", "program": "dft", "energy_above_hull_meV_per_atom": 24, "magnetic_order": "none"}, "notes_on_the_results": {"notes": ["The remaining notes are on the crystal's structure and ground state.", "Another structure of this formula, one from the Materials Project in space group P4/ncc, lies 18 meV per atom below the crystal."]}, "run_times": {"this_property": ["r²SCAN DFPT Raman tensors and χ⁽²⁾ with their ground state (18 atoms, 3×3×3 k-mesh, further k-points of its own for the field's response): 78 s on 16 vCPUs (AMD EPYC)."]}}